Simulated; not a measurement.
{"formula": "Fe3Rh", "space_group": "P4/mmm", "property": "Bader charges", "method": {"name": "r²SCAN, with Bader's analysis of the density", "program": "our DFT code", "known_error": "In our tests on over 100 crystals, our DFT code's and VASP's mean charges of an element differed by 0.01 e in the median, and by about 0.3 e at most, in perchlorates, where our DFT code's match a calculation with all the electrons."}, "notes": ["Sites are numbered by element in the order of the structure's list, and are given only where an element's atoms differ by 0.05 e or more.", "A Bader charge is not an oxidation state: in a salt it's usually smaller, and in an alloy it also counts how the atoms share the space.", "Our own script averages the atoms' charges, and gives any maximum of the density on a bond between two like atoms of a non-metal or metalloid to those atoms.", "Electrons between the atoms, as in an electride, count as an atom's unless the density has a maximum there.", "The remaining notes are on the crystal's structure and ground state.", "r²SCAN puts the magnetic metals Cr, Fe and Co too low in energy beside many of their compounds, so one that has been made can seem unstable, most of all where that element is among its competing phases.", "r²SCAN can give a metal moments that are too large, or that the real one lacks, and can choose the wrong order."], "caution": "The crystal's structure or ground state is in some doubt; see the notes after the results.", "values": {"mean_charges_e": {"Fe": 0.28, "Rh": -0.83}, "charges_of_unlike_sites_e": {"Fe1": 0.12, "Fe2": 0.36}, "mean_basin_volumes_Å3": {"Fe": 11.3, "Rh": 16.5}}, "structure": {"cell": {"a": 4.153, "c": 2.927}, "sites": [["Fe", "1a", 0, 0, 0], ["Fe", "2e", 0, 0.5, 0.5], ["Rh", "1c", 0.5, 0.5, 0]], "relaxed_in": "r²SCAN", "starting_structure": "a guess, made by putting other elements into another crystal's structure, and relaxing or resizing it with learned potentials"}, "ground_state": {"method": "r²SCAN", "program": "our DFT code", "energy_above_hull_meV_per_atom": 12, "magnetic_order": "ferromagnetic"}, "notes_on_the_results": {"notes": ["The remaining notes are on the crystal's structure and ground state.", "The crystal lies 12 meV per atom above another structure of this formula, one from Alexandria in space group P4/mmm too but with its atoms arranged differently.", "The ground state leaves out spin–orbit coupling, which is strong on Rh, and can change or remove the moments, and with them the order and any gap."]}, "run_times": {"this_property": ["Our DFT code, r²SCAN single point with Bader charges (4 atoms, 4,096 k-points, spin-polarised): 79 s on 4 vCPUs (AMD EPYC)."]}}